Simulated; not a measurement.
{"molecule": "Si(NEtMe)(OMe)3", "what": "How (ethylmethylamino)trimethoxysilane ionises, takes up an electron and breaks into ions, in the gas", "formula": "C6H17NO3Si", "ligands": {"NEtMe": "ethylmethylamido", "OMe": "methoxo"}, "about": "Each species is calculated as one molecule in vacuum, in its lowest form found. Molecules are chosen to fill series, and some have never been made.", "series": ["The ions of Si(OMe)3X, in the gas", "The ions of Si(NEtMe)X3, in the gas", "Ions by the loss of X from Si(OMe)3X, in the gas", "Ions by the loss of NEtMe from Si(NEtMe)X3, in the gas", "Ions by the loss of OMe from Si(OMe)3X, in the gas", "Ions by the loss of X from Si(NEtMe)X3, in the gas"], "method": {"program": "PySCF 2.15.1, with density fitting. Our own code converges most of its orbitals, by direct minimisation, moves the atoms, and does some of its sums in a faster order.", "structures": "Relaxed in ωB97X-D3(BJ) and def2-TZVP (def2-SVP on C and H past 12 atoms), with core potentials beyond Kr, and with diffuse s and p functions for an anion. Differences of its forces gave the harmonic vibrations. Hirshfeld's charges and spins rest on spherical, spin-restricted Hartree–Fock atoms in their ground configurations, with fractional fillings.", "search": "A neutral's shapes, conformers and spins were searched with the learned potential OrbMol-v2, and then with DFT. Each ion was relaxed in its likely spins, first in def2-SVP, from the neutral's structure, from forms that the potential proposed and, with up to 8 atoms, from stretched and bent ones. It's the lowest form that any start reached, even if its bonds changed. Other isomers weren't searched for, and may lie lower.", "energies": "Differences of single points on those structures, with all electrons and scalar relativity (X2C), in x2c-TZVPPall with diffuse s, p and d functions (on H, x2c-TZVPall with a diffuse s). Each electronic state is the lowest found in ωB97X-D3(BJ), and the other methods start from it. Open shells are unrestricted, and so is a singlet where that was found to lower it. The main method is ωB97M-V, whose VV10 term is added after convergence, and B2GP-PLYP is a double hybrid. Each species has the spin that is lowest in ωB97M-V, unless all three other functionals put another lower. PBE0, and r²SCAN more so, tend to spread a hole or an extra electron too widely, which makes such ions too stable. An anion counts only if it holds its electron, in ωB97M-V and at its own structure, since the energy of one that doesn't depends on the basis.", "shared_terms": "Every method's value includes the same spin–orbit shift, from two-component X2C with Boettger's screening, in a split-valence basis, with 30% exact and 70% non-collinear Slater exchange, whose spin part is scaled where a transition metal's spin would otherwise change. In tests that scaling itself lowered a state by up to 0.14 eV (2% of an ionisation energy), and which states had it isn't recorded. The shift can also miss much of a degenerate level's lowering, which matters most in small radicals of heavy metals. Adiabatic values and thresholds are for 0 K, with the same unscaled zero-point energies. Vertical ones have none. An affinity is positive where the anion lies below the neutral.", "neutrals_whose_search_was_refined_in_PBE0-D3(BJ)_in_dft": ["Si(NEtMe)(OMe)3", "Si(OMe)3", "NEtMe", "Si(NEtMe)(OMe)2", "OCH3"]}, "checks_against_measurements": ["On 58 measured vertical ionisation energies of main-group molecules (all closed-shell, and mostly halides, hydrides and organics), ωB97M-V is off by a mean of 0.14 eV (1.3%), which passes the limit of 3% that was set beforehand, as do its trends. It had no case like this one, so this counts as unchecked.", "On 34 measured adiabatic ionisation energies of main-group molecules (mostly small hydrides, halides and alkyls, and none of Ga, In, Sn or Zn), ωB97M-V is off by a mean of 0.16 eV (1.6%), which passes the limit of 3% that was set beforehand, as do its trends. It had no case like this one, so this counts as unchecked.", "On 16 measured thresholds of dissociative ionisation (of halomethanes, three hydrides and three carbonyls), ωB97M-V is off by a mean of 0.25 eV (2.1%), which passes the limit of 3% that was set beforehand, as do its trends. It had no case like this one, so this counts as unchecked.", "Vertical affinities and the other thresholds have no check of their own."], "check_of_the_search": "120 of these molecules, of up to 25 atoms, were drawn at random and calculated again from other starts, with twice the search. Of 63 main-group ones, 59 kept their ionisation energies and adiabatic affinity within 0.05 eV (about 0.5% of an ionisation energy), and in 1 a value changed by over 0.2 eV or only one search found the ion. Of 57 with a transition metal, 54 kept their ionisation energies and adiabatic affinity within 0.05 eV (about 0.5% of an ionisation energy), and in none a value changed by over 0.2 eV or only one search found the ion.", "check_in_a_second_code": "Psi4 1.11 repeated ωB97M-V's single points for 56 small molecules drawn at random, from its own first guess and with no search for the electronic state. Of 99 adiabatic ionisation energies and affinities, 88 agree within 0.02 eV (about 0.2% of an ionisation energy, or 1% of an affinity), and 9 differ by over 0.1 eV. In 8 of those Psi4's total energies are the higher, as they would be if it stopped in a higher state. The median difference is 0.3 meV. ", "ionisation": {"vertical_ionisation_energy": {"eV": {"ωB97M-V": 8.33, "PBE0-D3(BJ)": 8.12, "r²SCAN-D4": 7.96, "B2GP-PLYP-D3(BJ)": 8.31}, "agreement": "They agree on its sign, and span 0.37 eV (4% of ωB97M-V's).", "of_which_eV": {"spin–orbit": 0.0}}, "adiabatic_ionisation_energy": {"eV": {"ωB97M-V": 7.61, "PBE0-D3(BJ)": 7.44, "r²SCAN-D4": 7.31, "B2GP-PLYP-D3(BJ)": 7.55}, "agreement": "They agree on its sign, and span 0.30 eV (4% of ωB97M-V's).", "of_which_eV": {"zero-point": -0.02, "spin–orbit": 0.0}}, "the_ion's_relaxation_from_the_neutral's_structure_in_ωB97M-V_eV": -0.7, "the_orbital_that_is_emptied_in_ωB97M-V": {"percent_on": {"N 2p": 68, "H 1s": 13, "C 2p": 8, "O 2p": 6}, "rms_radius_Å": 1.6, "without_that_electron_it_is_a": "doublet"}}, "attachment": {"notes": ["At the neutral's structure, Si(NEtMe)(OMe)3⁻ isn't bound in these calculations, so no vertical affinity is given.", "No form of Si(NEtMe)(OMe)3⁻ was found that holds its electron and lies less than 1 eV above Si(NEtMe)(OMe)3, in ωB97X-D3(BJ) and without zero-point energy."]}, "breaking": {"a_threshold_is": "The least energy that an electron has to bring, for two parts at rest in their lowest forms. An ion can appear later than that, since no barrier or rate of breaking is calculated, and attachment happens only at the molecule's resonances, which aren't calculated either. A negative threshold means that the step gives out energy. To break a bond into neutrals or an ion pair, an electron usually has to excite the molecule first, which can take several eV more than the energy given. Only the breaks that are listed were calculated, and another, such as one within a ligand or the loss of H2 or HX, may need less.", "breaks": [{"parts": [{"species": "Si(OMe)3", "name": "trimethoxosilicon", "spins": {"Si(OMe)3": "doublet", "Si(OMe)3⁺": "singlet", "Si(OMe)3⁻": "singlet"}, "in_ωB97M-V_eV": {"adiabatic ionisation energy": 5.95, "adiabatic electron affinity": 1.53}}, {"species": "NEtMe", "name": "ethylmethylaminyl radical", "spins": {"NEtMe": "doublet", "NEtMe⁺": "singlet", "NEtMe⁻": "singlet"}, "in_ωB97M-V_eV": {"adiabatic ionisation energy, to NEtMe⁺ (rearranged)": 5.19, "adiabatic electron affinity": 0.57}, "notes": ["NEtMe⁺ has 1 stretched or broken C–H bond (1.97 Å) and 1 new N–H contact at a bonding distance (1.02 Å).", "In the search's def2-SVP, the lowest form with the neutral's bonds is a triplet 3.6 eV higher, which may not be a minimum."]}], "thresholds": [{"bond dissociation energy at 0 K": "Si(NEtMe)(OMe)3 → Si(OMe)3 + NEtMe", "eV": {"ωB97M-V": 4.44, "PBE0-D3(BJ)": 4.13, "r²SCAN-D4": 3.97, "B2GP-PLYP-D3(BJ)": 4.34}, "agreement": "They agree on its sign, and span 0.47 eV (11% of ωB97M-V's).", "of_which_eV": {"zero-point": -0.19, "spin–orbit": 0.0}}, {"dissociative ionisation": "e⁻ + Si(NEtMe)(OMe)3 → Si(OMe)3⁺ + NEtMe + 2 e⁻", "eV": {"ωB97M-V": 10.39, "PBE0-D3(BJ)": 10.31, "r²SCAN-D4": 10.19, "B2GP-PLYP-D3(BJ)": 10.32}, "agreement": "They agree on its sign, and span 0.20 eV (2% of ωB97M-V's).", "of_which_eV": {"zero-point": -0.13, "spin–orbit": 0.0}, "dissociation_energy_of_Si(NEtMe)(OMe)3⁺_into_these_in_ωB97M-V_eV": 2.78}, {"dissociative ionisation": "e⁻ + Si(NEtMe)(OMe)3 → Si(OMe)3 + NEtMe⁺ (rearranged) + 2 e⁻", "eV": {"ωB97M-V": 9.63, "PBE0-D3(BJ)": 9.41, "r²SCAN-D4": 9.34, "B2GP-PLYP-D3(BJ)": 9.51}, "agreement": "They agree on its sign, and span 0.29 eV (3% of ωB97M-V's).", "of_which_eV": {"zero-point": -0.06, "spin–orbit": 0.0}, "dissociation_energy_of_Si(NEtMe)(OMe)3⁺_into_these_in_ωB97M-V_eV": 2.02}, {"dissociative attachment": "e⁻ + Si(NEtMe)(OMe)3 → Si(OMe)3⁻ + NEtMe", "eV": {"ωB97M-V": 2.9, "PBE0-D3(BJ)": 2.83, "r²SCAN-D4": 2.75, "B2GP-PLYP-D3(BJ)": 3.05}, "agreement": "They agree on its sign, and span 0.30 eV (10% of ωB97M-V's).", "of_which_eV": {"zero-point": -0.26, "spin–orbit": 0.0}}, {"dissociative attachment": "e⁻ + Si(NEtMe)(OMe)3 → Si(OMe)3 + NEtMe⁻", "eV": {"ωB97M-V": 3.87, "PBE0-D3(BJ)": 3.64, "r²SCAN-D4": 3.47, "B2GP-PLYP-D3(BJ)": 3.77}, "agreement": "They agree on its sign, and span 0.40 eV (10% of ωB97M-V's).", "of_which_eV": {"zero-point": -0.27, "spin–orbit": 0.0}}, {"ion pair": "e⁻ + Si(NEtMe)(OMe)3 → Si(OMe)3⁻ + NEtMe⁺ (rearranged) + e⁻", "eV": {"ωB97M-V": 8.1, "PBE0-D3(BJ)": 8.11, "r²SCAN-D4": 8.12, "B2GP-PLYP-D3(BJ)": 8.22}, "agreement": "They agree on its sign, and span 0.12 eV (1% of ωB97M-V's).", "of_which_eV": {"zero-point": -0.13, "spin–orbit": 0.0}}]}, {"parts": [{"species": "Si(NEtMe)(OMe)2", "name": "(ethylmethylamido)dimethoxosilicon", "spins": {"Si(NEtMe)(OMe)2": "doublet", "Si(NEtMe)(OMe)2⁺": "singlet", "Si(NEtMe)(OMe)2⁻": "singlet"}, "in_ωB97M-V_eV": {"adiabatic ionisation energy": 5.45, "adiabatic electron affinity": 1.4}}, {"species": "OCH3", "name": "methoxy radical", "spins": {"OCH3": "doublet", "OCH3⁺": "singlet", "OCH3⁻": "singlet"}, "in_ωB97M-V_eV": {"adiabatic ionisation energy, to OCH3⁺ (rearranged)": 7.17, "adiabatic electron affinity": 1.46}, "notes": ["OCH3⁺ has 1 stretched or broken C–H bond (1.89 Å) and 1 new O–H contact at a bonding distance (0.98 Å).", "In the search's def2-SVP, the lowest form with the neutral's bonds is a triplet 3.5 eV higher, which may not be a minimum."]}], "thresholds": [{"bond dissociation energy at 0 K": "Si(NEtMe)(OMe)3 → Si(NEtMe)(OMe)2 + OCH3", "eV": {"ωB97M-V": 5.3, "PBE0-D3(BJ)": 4.95, "r²SCAN-D4": 4.88, "B2GP-PLYP-D3(BJ)": 5.25}, "agreement": "They agree on its sign, and span 0.42 eV (8% of ωB97M-V's).", "of_which_eV": {"zero-point": -0.21, "spin–orbit": 0.0}}, {"dissociative ionisation": "e⁻ + Si(NEtMe)(OMe)3 → Si(NEtMe)(OMe)2⁺ + OCH3 + 2 e⁻", "eV": {"ωB97M-V": 10.75, "PBE0-D3(BJ)": 10.6, "r²SCAN-D4": 10.58, "B2GP-PLYP-D3(BJ)": 10.72}, "agreement": "They agree on its sign, and span 0.17 eV (2% of ωB97M-V's).", "of_which_eV": {"zero-point": -0.14, "spin–orbit": 0.0}, "dissociation_energy_of_Si(NEtMe)(OMe)3⁺_into_these_in_ωB97M-V_eV": 3.14}, {"dissociative ionisation": "e⁻ + Si(NEtMe)(OMe)3 → Si(NEtMe)(OMe)2 + OCH3⁺ (rearranged) + 2 e⁻", "eV": {"ωB97M-V": 12.47, "PBE0-D3(BJ)": 12.32, "r²SCAN-D4": 12.32, "B2GP-PLYP-D3(BJ)": 12.42}, "agreement": "They agree on its sign, and span 0.15 eV (1% of ωB97M-V's).", "of_which_eV": {"zero-point": -0.1, "spin–orbit": 0.0}, "dissociation_energy_of_Si(NEtMe)(OMe)3⁺_into_these_in_ωB97M-V_eV": 4.86}, {"dissociative attachment": "e⁻ + Si(NEtMe)(OMe)3 → Si(NEtMe)(OMe)2⁻ + OCH3", "eV": {"ωB97M-V": 3.89, "PBE0-D3(BJ)": 3.77, "r²SCAN-D4": 3.76, "B2GP-PLYP-D3(BJ)": 4.06}, "agreement": "They agree on its sign, and span 0.30 eV (8% of ωB97M-V's).", "of_which_eV": {"zero-point": -0.29, "spin–orbit": 0.0}}, {"dissociative attachment": "e⁻ + Si(NEtMe)(OMe)3 → Si(NEtMe)(OMe)2 + OCH3⁻", "eV": {"ωB97M-V": 3.83, "PBE0-D3(BJ)": 3.58, "r²SCAN-D4": 3.5, "B2GP-PLYP-D3(BJ)": 3.75}, "agreement": "They agree on its sign, and span 0.33 eV (9% of ωB97M-V's).", "of_which_eV": {"zero-point": -0.24, "spin–orbit": 0.0}}, {"ion pair": "e⁻ + Si(NEtMe)(OMe)3 → Si(NEtMe)(OMe)2⁺ + OCH3⁻ + e⁻", "eV": {"ωB97M-V": 9.28, "PBE0-D3(BJ)": 9.22, "r²SCAN-D4": 9.2, "B2GP-PLYP-D3(BJ)": 9.22}, "agreement": "They agree on its sign, and span 0.08 eV (1% of ωB97M-V's).", "of_which_eV": {"zero-point": -0.17, "spin–orbit": 0.0}}]}], "notes": ["In ωB97M-V the lowest dissociative ionisation here is e⁻ + Si(NEtMe)(OMe)3 → Si(OMe)3 + NEtMe⁺ (rearranged) + 2 e⁻, at 9.63 eV. It's the lowest in the other methods too.", "Of the thresholds given, the lowest whose ion keeps its own bonds is e⁻ + Si(NEtMe)(OMe)3 → Si(OMe)3⁺ + NEtMe + 2 e⁻, at 10.39 eV.", "In ωB97M-V the lowest dissociative attachment here is e⁻ + Si(NEtMe)(OMe)3 → Si(OMe)3⁻ + NEtMe, at 2.90 eV. It's the lowest in the other methods too."]}, "structures": [{"species": "Si(NEtMe)(OMe)3", "spin": "singlet", "in_ωB97X-D3(BJ)": {"parts": [{"part": "Si", "count": 1, "Hirshfeld_charge_e": 0.52}, {"part": "NEtMe", "count": 1, "distances_Å": {"Si–N": 1.7}, "Hirshfeld_charge_e": -0.09}, {"part": "OMe", "count": 3, "distances_Å": {"Si–O": 1.641}, "Hirshfeld_charge_e": -0.15}], "angles_degrees": {"N–Si–O": [107, 109, 116], "O–Si–O": [105, 106, 113]}, "zero_point_energy_eV": 6.582, "atoms_Å": "Si 0.000 0.000 0.000; C -3.002 1.826 -0.573; C -1.521 2.174 -0.728; N -0.689 1.050 -1.146; C -0.801 0.689 -2.548; H -3.434 1.454 -1.515; H -3.134 1.045 0.193; H -3.584 2.710 -0.266; H -1.130 2.552 0.228; H -1.399 2.991 -1.463; H -0.487 1.528 -3.196; H -1.832 0.413 -2.838; H -0.155 -0.173 -2.772; C 2.354 -0.212 -1.232; O 1.206 -0.858 -0.709; H 3.026 -0.978 -1.648; H 2.089 0.499 -2.034; H 2.893 0.343 -0.446; C -1.676 -2.065 -0.163; O -1.007 -1.119 0.650; H -0.959 -2.719 -0.689; H -2.316 -2.689 0.480; H -2.317 -1.568 -0.912; C 0.873 0.370 2.499; O 0.515 0.923 1.243; H 1.177 1.193 3.164; H 0.026 -0.167 2.954; H 1.719 -0.332 2.399"}}, {"species": "Si(NEtMe)(OMe)3⁺", "spin": "doublet", "⟨S²⟩_in_ωB97M-V": 0.75, "starts_relaxed": {"by the learned potential": 40, "by DFT": 3}, "in_ωB97X-D3(BJ)": {"parts": [{"part": "Si", "count": 1, "Hirshfeld_charge_e": 0.59, "Hirshfeld_spin": 0.03}, {"part": "NEtMe", "count": 1, "distances_Å": {"Si–N": 1.833}, "Hirshfeld_charge_e": 0.57, "Hirshfeld_spin": 0.93}, {"part": "OMe", "count": 3, "distances_Å": {"Si–O": 1.601}, "Hirshfeld_charge_e": -0.05, "Hirshfeld_spin": 0.0}], "angles_degrees": {"N–Si–O": [100, 104, 106], "O–Si–O": [112, 115, 118]}, "zero_point_energy_eV": 6.56, "atoms_Å": "Si 0.000 0.000 0.000; C 2.167 0.878 -2.534; C 1.160 1.845 -1.886; N -0.010 1.109 -1.460; C -1.171 1.132 -2.311; H 2.494 0.108 -1.820; H 1.734 0.386 -3.417; H 3.046 1.457 -2.851; H 0.854 2.629 -2.594; H 1.612 2.299 -0.991; H -1.942 0.442 -1.946; H -0.872 0.874 -3.342; H -1.574 2.161 -2.334; C 2.045 -0.125 1.788; O 1.285 0.556 0.777; H 2.233 -1.168 1.492; H 3.002 0.401 1.898; H 1.506 -0.102 2.747; C -0.736 -2.576 -0.624; O 0.160 -1.456 -0.637; H -1.012 -2.820 -1.660; H -0.213 -3.435 -0.180; H -1.641 -2.351 -0.041; C -1.805 1.109 1.733; O -1.430 0.191 0.697; H -2.438 1.900 1.305; H -0.919 1.562 2.203; H -2.379 0.558 2.490"}}], "run_times": ["ωB97X-D3(BJ) relaxations of a neutral species, with its vibrations, and its single points in four functionals and with spin–orbit coupling, and its ions at that structure, its Hartree–Fock orbitals and its dipole in small fields, in PySCF (28 atoms): 1,736 s on 16 vCPUs (AMD EPYC).", "search over the ions' shapes, conformers and spins, with the learned potential OrbMol-v2, 5 runs (5 to 28 atoms): 34 to 276 s each on 4 vCPUs (AMD EPYC).", "ωB97X-D3(BJ) relaxations of a cation, with its vibrations, and its single points in four functionals and with spin–orbit coupling, in PySCF (28 atoms): 1,906 s on 16 vCPUs (AMD EPYC).", "ωB97X-D3(BJ) relaxations of an anion, in PySCF (28 atoms): 697 s on 16 vCPUs (AMD EPYC).", "ωB97X-D3(BJ) relaxations of a neutral species, with its vibrations, and its single points in four functionals and with spin–orbit coupling, and its ions at that structure, its Hartree–Fock orbitals and its dipole in small fields, in PySCF, 2 runs (16 to 23 atoms): 677 to 2,312 s each on 8 vCPUs (AMD EPYC, Intel Xeon).", "ωB97X-D3(BJ) relaxations of a cation, with its vibrations, and its single points in four functionals and with spin–orbit coupling, in PySCF, 2 runs (16 to 23 atoms): 380 to 1,463 s each on 8 vCPUs (AMD EPYC).", "ωB97X-D3(BJ) relaxations of an anion, with its vibrations, and its single points in four functionals and with spin–orbit coupling, in PySCF, 2 runs (16 to 23 atoms): 639 to 1,823 s each on 8 vCPUs (AMD EPYC, Intel Xeon).", "ωB97X-D3(BJ) relaxations of a neutral species, with its vibrations, and its single points in four functionals and with spin–orbit coupling, and its ions at that structure, its Hartree–Fock orbitals and its dipole in small fields, in PySCF, 2 runs (5 to 12 atoms): 64 to 809 s each on 4 vCPUs (AMD EPYC).", "ωB97X-D3(BJ) relaxations of a cation, with its vibrations, and its single points in four functionals and with spin–orbit coupling, in PySCF, 2 runs (5 to 12 atoms): 71 to 528 s each on 4 vCPUs (AMD EPYC).", "ωB97X-D3(BJ) relaxations of an anion, with its vibrations, and its single points in four functionals and with spin–orbit coupling, in PySCF, 2 runs (5 to 12 atoms): 70 to 595 s each on 4 vCPUs (AMD EPYC)."]}